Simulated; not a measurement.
{"formula": "ScInS2", "space_group": "R-3m", "property": "point defect", "of": {"defect": "N on S's site"}, "method": {"name": "r²SCAN supercell at one k-point, searched from several starting structures in PBEsol, corrected for its size, and set against HSE06's band edges", "program": "VASP 6.6.1, with our DFT code for the band edges and the permittivity, and pydefect 0.10.1 for the correction", "known_error": "Twenty-four acceptors' levels were 0.26 eV from measured ones on average, and mostly too deep; formation energies were 0.5 eV off for Schottky and Frenkel pairs, nearly all in halides, and a like calculation of neutral oxygen vacancies was 0.8 eV off."}, "notes": ["Charges from +1 to −1 were calculated, in a supercell of 48 atoms whose images lie 10.8 Å apart. There, at one mean-value k-point, away from Γ, VASP relaxed ten defect structures with PBEsol, and then, with r²SCAN, the best at each charge that the defect held. A relaxation stops, often at its first step in the second functional, once it is predicted to gain under 4 meV more in the first or 8 meV in the second, and that gain is counted. One that runs out of steps may have up to 50 meV left. The size correction (after Kumagai and Oba) uses a static permittivity of 44 to 119 by axis.", "N₂ is taken as no richer than at 1000 K and 1 bar, and all else is at 0 K.", "Only the nearest neighbours are listed, so longer bonds may be left out."], "caution": "Some of these results are doubtful; see the notes after them.", "structure": {"cell": {"a": 3.753, "c": 22.289}, "sites": [["Sc", "3a", 0, 0, 0], ["In", "3b", 0, 0, 0.5], ["S", "6c", 0, 0, 0.2691]], "relaxed_in": "r²SCAN", "starting_structure": "a calculated one from the Alexandria database"}, "values": {"host_band_gap_eV": 0.83, "stable_charges": [0, -1], "transition_levels": [{"charges": "0/-1", "above_valence_band_eV": 0.0, "below_conduction_band_eV": 0.83, "kind": "shallow acceptor"}], "formation_energy_with_fermi_level_at_valence_band_top_eV": {"0": 0.99, "-1": 0.99}, "formation_energy_with_fermi_level_in_mid_gap_eV": 0.58, "growth_for_these_energies": {"favours_the_defect": "most", "chemical_potentials_from_elements_at_0_K_eV": {"N": -1.03, "S": -1.41}, "in_equilibrium_with": ["the phases into which the crystal would decompose, in its place", "elemental In", "N₂ gas at 1000 K and 1 bar", "solid InS (structure by analogy)"]}}, "ground_state": {"method": "r²SCAN", "program": "our DFT code", "energy_above_hull_meV_per_atom": 49, "magnetic_order": "none"}, "notes_on_the_results": {"notes": ["Aligned by the mean electrostatic potential, HSE06's valence-band top lies 0.18 eV below r²SCAN's, and its conduction-band bottom 0.04 eV above r²SCAN's, whose gap is 0.62 eV with the supercell's settings. Unless it is said below, a deep level stays put while those edges move, so its depth changes by that edge's shift.", "The level (0/−1) is shallow: no deeper state of its hole was found by a search that began in PBEsol, and a hydrogen-like model with a calculated band mass of 0.31 free-electron masses binds it by under 0.01 eV.", "At a charge of −1, it has 3 Sc at 2.08 Å and 1 In at 2.35 Å, where S had 3 Sc at 2.60 Å and 3 In at 3.15 Å (of which 2 In are now 3.98 Å away), and lies 0.7 Å off the site, and one In atom has moved 1.3 Å towards the defect's site.", "These energies put the crystal 49 meV per atom above its competing phases of other formulas, so it is taken as level with them, which narrows the chemical potentials' range or fixes them.", "With the Fermi level at the valence-band top, the formation energy is 2.63 eV at a charge of +1. By these runs that charge is never stable, and in a larger cell the defect may not keep it.", "The remaining notes are on the crystal's structure and ground state.", "Another structure of this formula, one built by analogy with a form of TlScS₂, in space group P6_3/mmc, lies 7 meV per atom below the crystal.", "At its size, the gap in r²SCAN is typically 20 to 40% too narrow, by our tests, and can be under half the real one."]}, "run_times": {"this_property": ["Our DFT code, r²SCAN single point, 2 runs (4 atoms): 4 s (100 k-points) and 4 s (400 k-points) on 4 vCPUs (Intel Xeon).", "Our DFT code, HSE06 single point with band energies (4 atoms, 196 k-points, bands at 2 k-points): 23 s on 16 vCPUs (Intel Xeon).", "Our DFT code, r²SCAN single point with band energies (4 atoms, 256 k-points, bands at 4 k-points): 4 s on 4 vCPUs (Intel Xeon).", "Our DFT code, r²SCAN DFPT Γ-point phonons, permittivity and Born charges with their ground state (4 atoms, 196 k-points, further k-points of its own for the field's response): 45 s on 4 vCPUs (Intel Xeon).", "Our DFT code, r²SCAN DFPT Γ-point phonons with their ground state (4 atoms, 722 k-points): 26 s on 16 vCPUs (Intel Xeon).", "pydefect, finite-size charge corrections, 8 runs: 2 to 3 s each on 4 vCPUs, summing to 18 s.", "Its runs, timed or not, include those on the perfect crystal, and any on an element, but not those behind its hull of competing phases."]}}